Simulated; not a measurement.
{"formula": "CsTlBeBr4", "space_group": "P2_1/m", "property": "refractive index and optical absorption", "method": {"name": "r²SCAN+rVV10 by independent particles, moved to HSE06's gap, without excitons, local fields, phonons or spin–orbit coupling", "program": "dft", "known_error": "In our tests on 54 crystals with direct gaps over 1.2 eV, it missed the refractive index measured below the gap by 3% on average, while Abbe numbers were about a quarter too high, and absorption near the edge was often only half the measured."}, "notes": ["If p, d or f levels of Tl form a band edge, spin–orbit coupling mixes them, which can shrink the spread between polarisations.", "The onsets share the error of HSE06's gap. In our tests on ten halides of Tl or Pb, HSE06 without spin–orbit coupling missed the measured gap by 0.3 eV on average, either way.", "In our tests on five halides of Tl or Pb, HSE06's gap with the coupling was 0.4 to 1.0 eV narrower than the measured one.", "Coordinates of k are in the reciprocal axes of the conventional cell.", "The remaining notes are on the crystal's structure and ground state.", "Without spin–orbit coupling, the gap in r²SCAN+rVV10 of a halide of Tl or Pb is typically about 10% too narrow.", "With spin–orbit coupling a gap in r²SCAN+rVV10 is usually too narrow, so it needn't be nearer the real one than the gap without."], "caution": "Some of these results are doubtful; see the notes after them.", "structure": {"cell": {"a": 6.611, "b": 7.237, "c": 9.776, "beta": 107.06}, "sites": [["Cs", "2e", 0.2505, 0.25, 0.3932], ["Tl", "2e", 0.6704, 0.25, 0.9728], ["Be", "2e", 0.1241, 0.25, 0.7803], ["Br", "2e", 0.1802, 0.25, 0.0159], ["Br", "2e", 0.7864, 0.25, 0.6674], ["Br", "4f", 0.2726, 0.0028, 0.7249]], "relaxed_in": "r²SCAN+rVV10", "starting_structure": "a calculated one from the Alexandria database"}, "values": {"refractive_index_at_long_wavelengths": 1.9, "electronic_permittivity": 3.61, "refractive_index_at_589_nm": 1.95, "refractive_index_at_589_nm_by_polarisation": {"along b": 1.92, "nearly perpendicular to the ab plane": 1.95, "at 6° from a": 1.97}, "birefringence_at_long_wavelengths": 0.045, "birefringence_at_589_nm": 0.053, "abbe_number": 26, "onset_of_direct_absorption_at_1_per_μm_eV": 4.53, "onset_above_band_gap_eV": 0.06, "onset_of_direct_absorption_at_10_per_μm_eV": 5.23, "direct_absorption_at_589_nm_per_μm": 0, "efficiency_of_an_ideal_solar_cell_0.5_μm_thick_by_direct_absorption_percent": 0.0}, "ground_state": {"method": "r²SCAN+rVV10", "program": "dft", "energy_above_hull_meV_per_atom": 0, "magnetic_order": "none"}, "notes_on_the_results": {"notes": ["Every transition is moved up by 0.48 eV, which makes the least direct gap 4.50 eV, as in HSE06. The band gap in HSE06 is 4.46 eV, and without phonons nothing is absorbed between the two.", "The transition across r²SCAN+rVV10's least direct gap, at a point near k = (0.5, 0.31, −0.5), is allowed: its Kane energy 2|p|²/m is 1.11 eV, as a mean over polarisations.", "Some polarisation reaches 1 per μm at 4.50 eV, and at 5.24 eV all of them do, a spread of 0.73 eV. The first polarisation lies at 3° from a and the last nearly perpendicular to the ab plane, 83° apart.", "Up to 12 eV, the mean ε₂, smoothed by 0.1 eV, has peaks of 5.1 at 6.3 eV and 4.6 at 9.5 eV.", "Spin–orbit coupling, which is left out, narrows the least direct gap by 0.36 eV, and may move the onsets by as much."]}, "run_times": {"this_property": ["HSE06 single point with band energies (14 atoms, 12 k-points, bands at 8 k-points): 28 s on 16 vCPUs (Intel Xeon).", "r²SCAN+rVV10 single point with independent-particle optics (14 atoms, 40 k-points, 130 bands, k·p interpolation between the k-points): 56 s on 4 vCPUs (Intel Xeon).", "r²SCAN+rVV10 single point with independent-particle optics (14 atoms, 40 k-points, 1 k-point for the optics, 37 empty bands): 45 s on 4 vCPUs (Intel Xeon).", "Together these used 14 vCPU-minutes."]}}